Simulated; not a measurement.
{"formula": "La2VZnN", "space_group": "P4/mmm", "property": "Bader charges", "method": {"name": "r²SCAN, with Bader's analysis of the density", "program": "our DFT code", "known_error": "In our tests on over 100 crystals, our DFT code's and VASP's mean charges of an element differed by 0.01 e in the median, and by about 0.3 e at most, in perchlorates, where our DFT code's match a calculation with all the electrons."}, "notes": ["A Bader charge is not an oxidation state: in a salt it's usually smaller, and in an alloy it also counts how the atoms share the space.", "Our own script averages the atoms' charges, and gives any maximum of the density on a bond between two like atoms of a non-metal or metalloid to those atoms.", "Electrons between the atoms, as in an electride, count as an atom's unless the density has a maximum there.", "The remaining notes are on the crystal's structure and ground state.", "r²SCAN can give a metal moments that are too large, or that the real one lacks, and can choose the wrong order."], "structure": {"cell": {"a": 5.305, "c": 3.859}, "sites": [["La", "2e", 0, 0.5, 0.5], ["V", "1a", 0, 0, 0], ["Zn", "1c", 0.5, 0.5, 0], ["N", "1b", 0, 0, 0.5]], "relaxed_in": "r²SCAN", "starting_structure": "a calculated one from the Alexandria database"}, "values": {"mean_charges_e": {"La": 1.27, "V": 0.4, "Zn": -1.13, "N": -1.81}, "mean_basin_volumes_Å3": {"La": 24.0, "V": 19.0, "Zn": 27.9, "N": 13.7}}, "ground_state": {"method": "r²SCAN", "program": "our DFT code", "energy_above_hull_meV_per_atom": 30, "magnetic_order": "antiferromagnetic"}, "run_times": {"this_property": ["Our DFT code, r²SCAN single point with Bader charges (10 atoms, 400 k-points, spin-polarised): 22 s on 16 vCPUs (AMD EPYC)."]}}